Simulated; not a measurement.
{"formula": "CsRuInH6", "space_group": "P312", "property": "band gap under pressure", "method": {"name": "r²SCAN, from cells of slightly less and more volume with the shape and atoms relaxed, at 0 K", "program": "dft", "known_error": "In our tests of r²SCAN on nine mostly stiff crystals without moments, the gap's dE/d ln V was on average 1.0 eV from the measured one and its dE/dP 7 meV per GPa, though a soft crystal's error per GPa can be many times that."}, "notes": ["The remaining notes are on the crystal's structure and ground state.", "The gap in r²SCAN is typically 20 to 30% too narrow, by our tests."], "caution": "Some of these results are doubtful; see the notes after them.", "structure": {"cell": {"a": 4.726, "c": 6.773}, "sites": [["Cs", "1a", 0, 0, 0], ["Ru", "1d", "1/3", "2/3", 0.5], ["In", "1f", "2/3", "1/3", 0.5], ["H", "6l", 0.0839, 0.3759, 0.3407]], "relaxed_in": "r²SCAN", "starting_structure": "a calculated one from the Alexandria database"}, "values": {"gap_slope_with_pressure_meV_per_GPa": 24.8, "gap_slope_with_log_volume_eV": -0.93, "least_direct_gap_slope_with_log_volume_eV": -0.96, "hydrostatic_bulk_modulus_GPa": 37.3}, "ground_state": {"method": "r²SCAN", "program": "dft", "energy_above_hull_meV_per_atom": 12, "band_gap_eV": 2.46, "magnetic_order": "none"}, "notes_on_the_results": {"notes": ["With 2% less and more volume (steps of 0.02 in ln V), and the shape and atoms relaxed, the pressure changes by +0.78 and −0.71 GPa, which is a bulk modulus of 37.3 GPa. Each 1% of volume changes a by 0.23% and c by 0.54%.", "The r²SCAN gap changes by +18 meV when squeezed and by −19 meV when stretched, so dE/d ln V is −0.93 eV and dE/dP is 24.8 meV per GPa.", "The least direct gap changes by +19 meV when squeezed and by −19 meV when stretched, so its dE/d ln V is −0.96 eV and its dE/dP is 25.7 meV per GPa.", "A slope of under 1 eV in the volume is within the method's error, so even its sign is unsure."]}, "run_times": {"this_property": ["r²SCAN relaxation in a fixed cell, 5 runs (9 atoms, 384 k-points): from 5 s (1 step) to 13 s (5 steps) on 16 vCPUs (Intel Xeon), summing to 42 s.", "r²SCAN single point with band energies, 3 runs (9 atoms, 81 k-points, bands at 42 k-points): 11 to 14 s each on 4 vCPUs (Intel Xeon), summing to 38 s.", "Together these used 14 vCPU-minutes."]}}